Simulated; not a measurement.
{"formula": "CsH2Te", "space_group": "Cmcm", "property": "band gap", "method": {"name": "HSE06, without phonons or spin–orbit coupling, but for the values that name the coupling", "program": "dft", "known_error": "In our tests HSE06 closed several narrow gaps, of up to 0.3 eV, and an optical one of 0.75 eV. A zero can also be false where the real crystal has a lower symmetry."}, "notes": ["The calculation keeps the crystal's symmetry, so it could miss a gap that needs orbitals or charges to order, or atoms to pair."], "caution": "The crystal's structure or ground state is in some doubt; see the notes after the results.", "values": {"band_gap_eV": 0.0, "band_gap_with_spin_orbit_eV": 0.0}, "structure": {"cell": {"a": 5.816, "b": 12.871, "c": 5.746}, "sites": [["Cs", "4c", 0, 0.1339, 0.25], ["H", "8f", 0, 0.2745, 0.6849], ["Te", "4c", 0, 0.4569, 0.25]], "relaxed_in": "r²SCAN+rVV10", "starting_structure": "a calculated one from the Alexandria database"}, "ground_state": {"method": "r²SCAN+rVV10", "program": "dft", "energy_above_hull_meV_per_atom": 54, "band_gap_eV": 0.0, "band_gap_with_spin_orbit_eV": 0.0, "magnetic_order": "none"}, "notes_on_the_results": {"notes": ["The valence and conduction bands overlap, by at least 0.12 eV.", "When HSE06 is made self-consistent with spin–orbit coupling, any gap is still under 0.05 eV.", "The remaining notes are on the crystal's structure and ground state.", "The ground state's bands, in r²SCAN+rVV10, touch or overlap only slightly, and that functional can close a real gap."]}, "run_times": {"this_property": ["HSE06 single point with band energies (8 atoms, 90 k-points, bands at 7 k-points): 19 s on 16 vCPUs (Intel Xeon).", "HSE06+SOC single point with band energies (8 atoms, 90 k-points, bands at 2 k-points): 83 s on 16 vCPUs (Intel Xeon).", "Together these used 27 vCPU-minutes."]}}